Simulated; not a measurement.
{"material": "amorphous Sn₆₉Al₃₁ oxide", "family": "amorphous oxide semiconductors", "design": {"base": "Sn", "second": "Al", "second_percent": 31, "third": null, "third_percent": 0, "fourth": null, "fourth_percent": 0}, "nominal_atomic_percent": {"Al": 10.9, "O": 64.85, "Sn": 24.25}, "method": "One cell of this glass, which learned potentials quenched from the melt and DFT then relaxed. One cell's values scatter about the glass's. Springs kept the hot anions from pairing. So fast a quench leaves more disorder than a real glass has, and the composition may really crystallise or unmix. VASP then calculated the cells in r²SCAN+rVV10 at one k-point, without spin. A cell counts as relaxed if no force is over 0.15 eV/Å. A learned potential proposes how the ions follow a strain or a field, and directions in which it slides are pinned. That can leave one cell's modulus a fifth too high. The moduli are Voigt's averages, an upper bound. Neighbours are counted within 1.32 times the cation's usual distance to its three nearest anions, and their means are over the cations. The mean bond length averages each kind of bond's median. The formation energy is from the elements' crystals and molecules, whose runs had their own cutoff and k-meshes, with no correction. The electrons' responses are plain r²SCAN's. The spectrum is of independent electrons on a finer mesh, with the empty bands raised by HSE06's shift. Tauc's line is fitted where α is 30,000 to 200,000 per cm, and no gap is given where it ends well below the cells' lowest transitions. The index is at 633 nm, from ε∞ in a finite field, with that spectrum's dispersion.", "check_against_measurements": {"summary": "Against measurements on dense films and bulk glasses of oxides and oxynitrides, this method's mean error, and its root-mean-square error in a change, were: density 1% low and 5% (45 cases); Young's modulus 18% low and 21% (29 cases); index 1% high and 3% (34 cases); dielectric constant κ 3% low and 37% (76 cases); Tauc gap 13% low and 23% (31 cases, and 1 with no value). Over amorphous materials of all sorts, they were 1% high and 2% for 50 bond lengths, and 1% high and 13% for 53 coordination numbers. No formation energy or thermal conductivity was compared.", "properties": {"density": {"bar": "met", "least_change_taken_as_resolved": "12%"}, "Young's modulus": {"bar": "missed, with an error in a change of 21% (23% among films), against a bar of 11% and 64% for predicting no change", "least_change_taken_as_resolved": "26%"}, "refractive index": {"bar": "missed, with an error in a change of 4.1% among films, against a bar of 3.5% and 19% for predicting no change", "least_change_taken_as_resolved": "7%"}, "dielectric constant κ": {"bar": "missed, with an error in a change of 37% (45% among films), against a bar of 15% and 90% for predicting no change", "least_change_taken_as_resolved": "57%"}, "mean bond length": {"bar": "missed, with an error in a change of 2.7% among films, against a bar of 2% and 22% for predicting no change", "least_change_taken_as_resolved": "4%"}, "mean coordination number": {"bar": "missed, with an error in a change of 13% (15% among films), against a bar of 10% and 69% for predicting no change", "least_change_taken_as_resolved": "17%"}}}, "atoms_in_the_cell": {"Al": 10, "O": 63, "Sn": 24}, "density_g_per_cm3": 5.821, "youngs_modulus_gpa": 146.748, "mean_coordination": 5.559, "mean_bond_length_angstrom": 2.004, "formation_energy_ev_per_atom": -2.106, "bulk_modulus_gpa": 130.565, "shear_modulus_gpa": 55.896, "failures": [], "structure_from_the_learned_potential": {"cubic_cell_side_angstrom": 10.571, "positions_angstrom": {"Al": [[9.185, 6.147, 1.075], [0.054, 3.952, 3.005], [3.722, 3.33, 7.25], [9.971, 10.472, 0.161], [9.326, 3.881, 5.656], [3.511, 5.678, 9.256], [3.205, 7.308, 3.472], [1.689, 9.389, 5.303], [1.202, 9.347, 8.162], [6.331, 3.967, 5.761]], "O": [[9.963, 6.501, 10.029], [5.666, 3.761, 4.156], [7.061, 7.561, 8.317], [8.781, 0.095, 5.07], [7.428, 8.254, 5.702], [5.506, 3.946, 1.3], [7.835, 7.359, 0.43], [6.416, 0.463, 6.379], [3.341, 4.748, 5.968], [8.031, 4.84, 8.696], [4.431, 9.49, 7.0], [9.999, 1.478, 9.913], [9.802, 7.523, 7.572], [0.117, 8.609, 4.592], [2.462, 0.312, 5.839], [8.276, 9.859, 10.344], [3.568, 3.89, 8.972], [4.412, 6.512, 7.841], [9.125, 7.387, 2.498], [10.452, 3.86, 9.212], [9.216, 10.267, 1.982], [10.055, 2.243, 6.006], [6.614, 5.862, 2.736], [6.236, 10.168, 1.371], [7.792, 3.104, 6.085], [5.339, 5.943, 9.958], [6.476, 8.555, 3.281], [2.027, 8.344, 6.79], [5.482, 3.922, 7.274], [4.723, 1.459, 10.263], [10.501, 2.398, 2.154], [4.233, 1.586, 7.589], [0.306, 10.03, 6.742], [1.892, 6.593, 4.558], [1.404, 3.588, 4.156], [3.211, 5.289, 0.444], [4.482, 7.2, 4.916], [8.344, 9.847, 7.644], [9.161, 4.229, 3.943], [2.914, 8.851, 9.538], [2.05, 2.346, 0.194], [4.233, 7.918, 1.853], [0.96, 10.408, 1.025], [3.548, 2.478, 5.373], [3.744, 5.632, 2.973], [0.141, 5.454, 2.12], [10.245, 5.099, 6.41], [8.441, 4.521, 1.047], [5.064, 0.665, 3.958], [2.977, 9.046, 3.992], [6.884, 5.64, 5.947], [1.951, 6.042, 8.287], [7.706, 2.015, 3.37], [0.89, 0.776, 3.867], [1.834, 2.893, 7.327], [1.747, 7.623, 2.115], [1.918, 0.387, 8.685], [7.532, 2.227, 0.673], [3.264, 2.751, 2.362], [5.795, 9.917, 9.145], [0.02, 9.178, 9.554], [3.341, 10.547, 1.647], [7.667, 1.824, 8.645]], "Sn": [[9.346, 8.918, 6.08], [6.291, 5.669, 8.151], [7.159, 3.689, 2.497], [0.321, 7.038, 3.372], [6.414, 6.933, 4.499], [1.441, 2.007, 5.541], [6.395, 9.178, 7.295], [3.553, 3.971, 4.026], [8.801, 8.11, 9.278], [2.376, 8.958, 0.856], [1.791, 1.387, 2.039], [7.771, 8.873, 1.755], [2.992, 6.643, 6.426], [4.802, 9.741, 2.798], [9.408, 1.058, 3.415], [6.687, 0.734, 10.273], [1.076, 2.212, 9.043], [4.979, 5.952, 1.364], [3.923, 0.055, 8.842], [4.461, 0.647, 5.798], [8.216, 1.241, 6.74], [8.581, 3.268, 9.875], [10.535, 5.664, 8.245], [3.859, 3.233, 0.336]]}}, "structure_relaxed_by_dft": {"cubic_cell_side_angstrom": 10.559, "positions_angstrom": {"Al": [[9.171, 6.135, 1.077], [0.048, 3.951, 2.995], [3.714, 3.325, 7.241], [9.954, 10.462, 0.152], [9.315, 3.878, 5.651], [3.504, 5.678, 9.245], [3.201, 7.307, 3.462], [1.685, 9.392, 5.288], [1.208, 9.34, 8.152], [6.321, 3.957, 5.755]], "O": [[9.954, 6.502, 10.025], [5.657, 3.761, 4.151], [7.052, 7.547, 8.306], [8.768, 0.092, 5.065], [7.429, 8.234, 5.688], [5.502, 3.941, 1.298], [7.82, 7.341, 0.433], [6.41, 0.458, 6.362], [3.332, 4.748, 5.968], [8.022, 4.829, 8.702], [4.422, 9.465, 6.98], [9.988, 1.48, 9.893], [9.791, 7.514, 7.561], [0.122, 8.592, 4.593], [2.466, 0.312, 5.84], [8.269, 9.845, 10.329], [3.546, 3.884, 8.964], [4.413, 6.506, 7.832], [9.113, 7.38, 2.501], [10.449, 3.865, 9.21], [9.198, 10.251, 1.98], [10.045, 2.243, 6.001], [6.623, 5.853, 2.733], [6.221, 10.149, 1.36], [7.785, 3.103, 6.085], [5.341, 5.929, 9.946], [6.458, 8.536, 3.273], [2.016, 8.341, 6.774], [5.473, 3.915, 7.269], [4.715, 1.461, 10.256], [10.486, 2.391, 2.157], [4.24, 1.583, 7.583], [0.307, 10.033, 6.735], [1.895, 6.581, 4.546], [1.397, 3.584, 4.149], [3.21, 5.289, 0.446], [4.48, 7.202, 4.912], [8.332, 9.834, 7.642], [9.15, 4.241, 3.939], [2.903, 8.832, 9.514], [2.045, 2.343, 0.201], [4.219, 7.905, 1.848], [0.947, 10.397, 1.027], [3.554, 2.481, 5.375], [3.755, 5.634, 2.974], [0.139, 5.448, 2.104], [10.228, 5.095, 6.413], [8.438, 4.507, 1.051], [5.056, 0.666, 3.94], [2.975, 9.045, 3.981], [6.877, 5.63, 5.942], [1.951, 6.047, 8.282], [7.699, 2.018, 3.381], [0.897, 0.757, 3.867], [1.832, 2.889, 7.314], [1.731, 7.622, 2.115], [1.919, 0.392, 8.683], [7.531, 2.216, 0.684], [3.266, 2.747, 2.367], [5.793, 9.908, 9.126], [0.026, 9.165, 9.541], [3.334, 10.528, 1.624], [7.658, 1.829, 8.638]], "Sn": [[9.339, 8.912, 6.076], [6.289, 5.657, 8.142], [7.146, 3.683, 2.495], [0.316, 7.019, 3.374], [6.408, 6.917, 4.493], [1.441, 2.0, 5.533], [6.384, 9.159, 7.28], [3.543, 3.976, 4.027], [8.787, 8.102, 9.266], [2.35, 8.946, 0.84], [1.794, 1.381, 2.043], [7.756, 8.856, 1.751], [2.992, 6.645, 6.416], [4.793, 9.729, 2.783], [9.396, 1.05, 3.411], [6.675, 0.737, 10.262], [1.083, 2.222, 9.035], [4.985, 5.953, 1.361], [3.921, 0.057, 8.834], [4.462, 0.646, 5.786], [8.205, 1.238, 6.738], [8.581, 3.261, 9.871], [10.528, 5.666, 8.243], [3.853, 3.233, 0.34]]}}, "run_times": ["melt and quench on the learned potential PET-MAD-S 1.6 (with VASP's single points, to correct its pressure), 6 runs (97 to 102 atoms): 2,251 to 4,999 s each on 16 vCPUs (AMD EPYC).", "r²SCAN+rVV10 relaxation in VASP, 6 runs (97 to 102 atoms): 300 to 954 s each on 16 vCPUs (AMD EPYC, Intel Xeon).", "r²SCAN response to a field in VASP, 4 runs (97 to 102 atoms): 1,038 to 2,095 s each on 16 vCPUs (AMD EPYC, Intel Xeon).", "r²SCAN+rVV10 force constants in VASP, 4 runs (97 to 102 atoms): 511 to 696 s each on 16 vCPUs (AMD EPYC, Intel Xeon).", "r²SCAN+rVV10 elastic constants in VASP, 6 runs (97 to 102 atoms): 827 to 1,755 s each on 16 vCPUs (AMD EPYC, Intel Xeon).", "HSE06 levels in VASP, 4 runs (97 to 102 atoms): 192 to 371 s each on 16 vCPUs (AMD EPYC, Intel Xeon).", "r²SCAN optical spectrum in VASP, 4 runs (97 to 102 atoms): 1,087 to 1,959 s each on 16 vCPUs (AMD EPYC)."]}